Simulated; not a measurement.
{"material": "amorphous SiO₂/largely crystalline HfO₂ with an oxide layer of 50% Ga and 50% Sc", "family": "dipole layers between amorphous silica and largely crystalline hafnia", "design": {"dopant": "Ga", "codopant": "Sc", "share": 50}, "added_cations_1e14_per_cm2": {"Ga": 3.63, "Sc": 3.63}, "method": "Learned potentials made this structure. NEP89 quenched the two films, and PET-MAD relaxed them, and then, with every mass set to 25 u, melted the middle of the stack at 5000 K, held it at 3200 K for 4.5 ps, cooled it to 1400 K in 9 ps and then to 100 K, and relaxed it. r²SCAN at 500 eV (PAW, Γ point, dipole correction) then relaxed it for up to 12 steps, towards 0.12 eV/Å. Atoms tagged 0 stayed where the potentials put them, and those tagged 2 moved as one body. The undoped stacks' and crystalline oxides' values were calculated beforehand in the DFT code, with the same PAW files. A threshold shift is the vacuum step of a blank, which is the same stack with a layer of HfO₂, less this stack's.", "check_against_measurements": "This method missed its check: for six elements, differences between mean shifts were 0.32 V off, where 0.25 was allowed and predicting no change gives 0.44. That supports a large change's direction, and not its size. The other quantities are unchecked. No measured shift was compared for Ga. Measured with Sc alone, in other stacks: −0.05 V for a whole film of its oxide, with fixed charge taken out (Adachi et al., ECS Transactions 11(4), 157, 2007).", "limits": "There is no silicon channel, gate metal or fixed charge, and the layer was put at the interface by hand. The potentials have no explicit long-range electrostatics. PET-MAD's energies favour large dipoles more than r²SCAN's do, so it probably exaggerates differences between layers. The slab's free faces can set its gap. The melt's height is fixed by an assumed volume for each oxide, which the added thickness mostly repeats.", "note": "This is one small glass. Its step scatters from glass to glass by 0.6 to 1.2 V, depending on the layer, so only the mean of many is a prediction. A state's shares are as the DFT code divides it among the atoms, and another division would give other shares.", "zero_of_the_shifts": "The blank only adds HfO₂ to HfO₂, which should shift nothing, yet its vacuum step lies 0.26 ± 0.05 V from that of the stack with no layer, for an unknown cause. So the zero of these shifts is unsure by about that much, and those from the blank were mostly more negative than the measured ones. This layer's mean shift is negative from the blank and positive from the stack with no layer, so the calculation doesn't show which way it moves a threshold.", "threshold_shift_of_all_cells_V": {"mean": -0.052, "standard_error": 0.061, "cells": 126, "mean_from_the_stack_with_no_layer": 0.207}, "r2SCAN": {"vacuum_step_hafnia_less_silica_eV": -1.859, "slab_gap_eV": 3.822, "highest_filled_state_shares": {"O": 0.95, "Si": 0.03, "Hf": 0.0, "Ga": 0.0, "Sc": 0.02}, "lowest_empty_state_shares": {"O": 0.38, "Si": 0.0, "Hf": 0.54, "Ga": 0.01, "Sc": 0.07}, "threshold_shift_V": 0.309, "largest_force_left_eV_per_angstrom": 0.108, "dopants": {"Ga": {"effective_coordination_number": 4.55, "oxygen_bond_angstrom": 1.909, "share_of_its_oxygens_on_Si": 0.19, "share_of_its_oxygens_on_Hf": 0.88}, "Sc": {"effective_coordination_number": 4.54, "oxygen_bond_angstrom": 2.036, "share_of_its_oxygens_on_Si": 0.58, "share_of_its_oxygens_on_Hf": 0.58}}, "Si_O_Si_bridges": 40, "oxygens_on_one_Si": 16, "O_O_bonds": 0}, "structure_from_the_learned_potentials": {"cell_angstrom": [10.5, 10.5, 29.0], "elements": "O O Si O O O O O O O Si O O O Si Si O O Si Si O O Si Si O O Si O Si Si O Si Si Si Si Si O Si Si O Si O Si O O O O O Si O O O O O O Si O O O O O O O Si O O Si O O O O O Hf O O Hf O O O O O Hf Hf Hf O Hf O O O O Hf O O O Hf O O Hf Hf O O O O O O O Hf O O O Hf Hf Hf O O O O O O O O Hf O O O Hf Hf Hf O Hf O Hf O O Hf O O O O Hf Hf Hf O O O Ga O O O Sc Sc O O O Ga Sc O Ga O O O Sc O Ga", "tags": "01011101001011010000100101111100011100000000010100001111011111011111100021121221221111222221221111221121121221112112212122112112122221121122122111111111111111111111", "positions_angstrom": [[8.918, 8.432, 8.457], [3.552, 1.651, 12.26], [9.775, 1.052, 7.224], [7.644, 9.688, 14.236], [0.014, 8.83, 10.254], [5.776, 0.774, 11.228], [4.837, 8.443, 8.055], [8.526, 6.062, 16.322], [6.283, 1.078, 8.671], [0.777, 1.049, 6.636], [9.248, 9.444, 14.107], [5.702, 6.305, 5.627], [0.147, 0.623, 11.257], [5.006, 6.87, 10.088], [7.134, 6.383, 6.499], [2.703, 1.813, 13.662], [3.78, 4.45, 5.372], [2.109, 9.531, 5.511], [1.842, 8.138, 6.353], [5.511, 2.351, 8.025], [8.062, 10.417, 17.082], [2.535, 3.349, 7.326], [4.111, 5.93, 6.023], [8.757, 3.5, 10.512], [6.579, 3.515, 7.803], [2.83, 0.353, 14.358], [0.399, 1.623, 10.013], [4.318, 7.073, 16.569], [3.756, 9.538, 14.342], [9.651, 9.875, 11.1], [4.159, 5.885, 7.646], [8.142, 3.76, 7.525], [2.794, 3.078, 8.895], [3.113, 6.912, 15.508], [1.386, 5.705, 10.226], [9.782, 7.56, 9.559], [8.94, 2.442, 6.924], [2.239, 0.499, 6.209], [9.228, 8.556, 6.867], [8.087, 7.658, 6.097], [5.133, 6.892, 8.49], [8.111, 5.044, 6.5], [3.501, 2.99, 6.061], [4.367, 2.756, 9.094], [4.866, 2.257, 6.551], [10.272, 2.974, 10.586], [2.849, 6.98, 5.704], [0.376, 5.311, 11.438], [3.508, 9.333, 8.385], [3.264, 0.193, 7.491], [6.653, 6.576, 8.041], [2.259, 8.384, 7.922], [8.872, 6.907, 10.744], [9.499, 9.223, 12.56], [5.354, 3.529, 12.277], [5.151, 1.94, 12.286], [0.204, 7.961, 6.409], [2.225, 4.428, 9.644], [7.691, 2.296, 10.604], [9.87, 8.022, 17.799], [9.751, 8.313, 15.153], [3.518, 2.941, 14.514], [8.663, 4.085, 9.036], [7.016, 0.924, 10.141], [3.482, 9.574, 9.955], [3.57, 5.961, 14.271], [9.407, 5.837, 11.88], [1.893, 1.856, 9.486], [0.378, 6.439, 9.106], [9.102, 10.183, 6.614], [2.8, 1.732, 5.279], [9.939, 0.973, 8.843], [10.347, 7.995, 23.295], [5.646, 1.359, 17.051], [8.536, 5.216, 20.009], [6.847, 2.747, 23.297], [10.434, 5.44, 18.229], [1.6, 4.04, 23.669], [3.347, 1.272, 21.908], [1.179, 2.257, 13.472], [10.345, 9.247, 21.711], [3.347, 2.746, 23.295], [6.985, 3.754, 19.564], [10.402, 9.016, 19.56], [9.428, 6.353, 13.376], [7.887, 4.118, 16.115], [8.597, 1.602, 23.721], [3.347, 6.523, 21.909], [6.848, 6.522, 21.909], [8.596, 9.29, 23.669], [8.597, 5.41, 22.196], [8.122, 2.178, 15.272], [10.348, 6.524, 21.905], [1.596, 1.6, 23.719], [6.78, 0.701, 15.678], [4.878, 7.936, 19.567], [2.998, 2.377, 18.564], [10.247, 3.955, 19.657], [3.347, 7.996, 23.296], [5.097, 1.6, 23.721], [1.02, 1.938, 16.355], [8.608, 7.886, 19.958], [10.346, 1.273, 21.909], [5.163, 10.444, 19.892], [5.187, 5.204, 20.05], [5.098, 6.85, 23.721], [4.705, 4.368, 13.993], [6.846, 9.246, 21.713], [10.346, 3.997, 21.715], [8.43, 4.526, 11.699], [6.901, 9.044, 19.62], [10.338, 2.225, 14.929], [6.848, 7.995, 23.296], [9.782, 4.158, 15.215], [8.546, 10.368, 19.923], [5.093, 4.041, 23.67], [8.594, 4.042, 23.671], [6.153, 4.394, 15.218], [6.847, 1.273, 21.909], [1.71, 7.825, 19.14], [8.599, 6.85, 23.721], [5.097, 0.16, 22.196], [1.543, 10.249, 20.154], [6.78, 5.165, 17.983], [3.347, 3.996, 21.711], [3.499, 3.98, 19.629], [3.238, 9.186, 19.572], [1.596, 0.16, 22.194], [0.326, 2.254, 18.923], [5.097, 5.41, 22.197], [5.096, 9.29, 23.669], [8.596, 0.161, 22.196], [6.847, 3.995, 21.713], [3.154, 10.441, 18.027], [5.193, 6.461, 18.241], [1.595, 9.291, 23.667], [8.56, 2.611, 20.151], [6.875, 7.774, 18.065], [3.347, 9.245, 21.712], [10.347, 2.746, 23.297], [8.55, 6.539, 18.333], [1.596, 5.41, 22.197], [1.596, 6.85, 23.721], [8.176, 3.117, 17.832], [9.951, 0.192, 14.858], [1.625, 1.23, 17.938], [0.114, 10.408, 17.986], [1.669, 6.438, 16.179], [2.803, 8.391, 14.92], [6.112, 9.898, 12.998], [10.135, 6.207, 15.19], [4.282, 9.053, 12.824], [2.327, 6.794, 10.891], [5.234, 9.784, 14.973], [1.607, 6.24, 18.099], [9.012, 1.371, 18.589], [3.31, 5.444, 18.266], [9.649, 9.492, 16.652], [5.279, 2.717, 19.51], [1.607, 4.786, 20.112], [8.067, 10.228, 10.592], [3.747, 8.006, 11.074], [5.916, 1.305, 13.6], [4.575, 1.252, 18.507]]}, "structure_after_r2SCAN": {"cell_angstrom": [10.5, 10.5, 29.0], "elements": "O O Si O O O O O O O Si O O O Si Si O O Si Si O O Si Si O O Si O Si Si O Si Si Si Si Si O Si Si O Si O Si O O O O O Si O O O O O O Si O O O O O O O Si O O Si O O O O O Hf O O Hf O O O O O Hf Hf Hf O Hf O O O O Hf O O O Hf O O Hf Hf O O O O O O O Hf O O O Hf Hf Hf O O O O O O O O Hf O O O Hf Hf Hf O Hf O Hf O O Hf O O O O Hf Hf Hf O O O Ga O O O Sc Sc O O O Ga Sc O Ga O O O Sc O Ga", "tags": "01011101001011010000100101111100011100000000010100001111011111011111100021121221221111222221221111221121121221112112212122112112122221121122122111111111111111111111", "positions_angstrom": [[8.918, 8.432, 8.457], [3.419, 1.541, 12.319], [9.775, 1.052, 7.224], [7.528, 9.627, 14.284], [-0.053, 8.783, 10.335], [5.718, 0.758, 11.263], [4.837, 8.443, 8.055], [8.344, 5.912, 16.438], [6.283, 1.078, 8.671], [0.777, 1.049, 6.636], [9.133, 9.368, 14.197], [5.702, 6.305, 5.627], [0.154, 0.582, 11.26], [4.975, 6.866, 10.085], [7.134, 6.383, 6.499], [2.566, 1.664, 13.728], [3.78, 4.45, 5.372], [2.109, 9.531, 5.511], [1.842, 8.138, 6.353], [5.511, 2.351, 8.025], [7.876, 10.252, 17.192], [2.535, 3.349, 7.326], [4.111, 5.93, 6.023], [8.721, 3.475, 10.506], [6.579, 3.515, 7.803], [2.694, 0.193, 14.395], [0.391, 1.6, 10.024], [4.102, 6.934, 16.731], [3.636, 9.391, 14.397], [9.614, 9.863, 11.167], [4.159, 5.885, 7.646], [8.142, 3.76, 7.525], [2.794, 3.078, 8.895], [2.931, 6.78, 15.633], [1.335, 5.685, 10.214], [9.731, 7.542, 9.584], [8.94, 2.442, 6.924], [2.239, 0.499, 6.209], [9.228, 8.556, 6.867], [8.087, 7.658, 6.097], [5.133, 6.892, 8.49], [8.111, 5.044, 6.5], [3.501, 2.99, 6.061], [4.367, 2.756, 9.094], [4.866, 2.257, 6.551], [10.228, 2.93, 10.611], [2.849, 6.98, 5.704], [0.334, 5.291, 11.438], [3.508, 9.333, 8.385], [3.264, 0.193, 7.491], [6.653, 6.576, 8.041], [2.259, 8.384, 7.922], [8.808, 6.875, 10.757], [9.464, 9.25, 12.651], [5.207, 3.444, 12.376], [5.018, 1.854, 12.346], [0.204, 7.961, 6.409], [2.198, 4.422, 9.639], [7.631, 2.295, 10.61], [9.645, 7.87, 17.926], [9.549, 8.189, 15.238], [3.382, 2.768, 14.612], [8.663, 4.085, 9.036], [6.966, 0.916, 10.174], [3.48, 9.565, 9.956], [3.393, 5.794, 14.433], [9.36, 5.798, 11.885], [1.886, 1.86, 9.498], [0.323, 6.426, 9.106], [9.102, 10.183, 6.614], [2.8, 1.732, 5.279], [9.939, 0.973, 8.843], [10.135, 7.783, 23.439], [5.454, 1.164, 17.183], [8.325, 5.035, 20.148], [6.634, 2.535, 23.442], [10.242, 5.276, 18.371], [1.387, 3.828, 23.813], [3.134, 1.06, 22.052], [1.032, 2.112, 13.595], [10.133, 9.034, 21.856], [3.134, 2.534, 23.439], [6.779, 3.575, 19.695], [10.194, 8.843, 19.691], [9.359, 6.292, 13.393], [7.706, 3.96, 16.246], [8.385, 1.389, 23.866], [3.134, 6.311, 22.054], [6.636, 6.31, 22.053], [8.383, 9.078, 23.814], [8.385, 5.198, 22.341], [7.95, 2.036, 15.414], [10.135, 6.312, 22.05], [1.383, 1.387, 23.864], [6.607, 0.552, 15.801], [4.653, 7.748, 19.701], [2.786, 2.205, 18.708], [10.036, 3.778, 19.794], [3.135, 7.784, 23.441], [4.884, 1.388, 23.865], [0.84, 1.845, 16.506], [8.403, 7.696, 20.097], [10.134, 1.061, 22.053], [4.946, 10.257, 20.041], [4.974, 5.014, 20.182], [4.885, 6.638, 23.866], [4.539, 4.221, 14.117], [6.634, 9.033, 21.857], [10.134, 3.785, 21.859], [8.391, 4.49, 11.701], [6.7, 8.853, 19.768], [10.19, 2.113, 15.057], [6.636, 7.783, 23.44], [9.585, 4.037, 15.291], [8.34, 10.18, 20.056], [4.88, 3.828, 23.814], [8.381, 3.83, 23.816], [5.965, 4.233, 15.362], [6.635, 1.061, 22.054], [1.501, 7.654, 19.258], [8.387, 6.637, 23.866], [4.884, -0.053, 22.341], [1.328, 10.051, 20.3], [6.578, 4.992, 18.105], [3.134, 3.784, 21.856], [3.284, 3.804, 19.767], [3.029, 9.009, 19.712], [1.383, -0.052, 22.338], [0.118, 2.071, 19.08], [4.884, 5.198, 22.341], [4.884, 9.078, 23.814], [8.383, -0.051, 22.34], [6.634, 3.783, 21.858], [2.94, 10.27, 18.168], [4.984, 6.281, 18.379], [1.382, 9.078, 23.812], [8.341, 2.417, 20.288], [6.664, 7.593, 18.214], [3.134, 9.032, 21.856], [10.134, 2.534, 23.442], [8.341, 6.364, 18.454], [1.384, 5.198, 22.341], [1.383, 6.638, 23.866], [8.011, 2.972, 17.977], [9.821, 0.074, 15.026], [1.413, 1.065, 18.07], [-0.072, 10.244, 18.11], [1.469, 6.334, 16.288], [2.688, 8.251, 14.999], [6.008, 9.819, 13.047], [9.934, 6.074, 15.255], [4.188, 8.941, 12.88], [2.267, 6.784, 10.874], [5.11, 9.65, 15.037], [1.401, 6.085, 18.198], [8.805, 1.198, 18.719], [3.085, 5.268, 18.398], [9.468, 9.332, 16.764], [5.075, 2.54, 19.627], [1.395, 4.586, 20.264], [8.035, 10.235, 10.649], [3.691, 7.98, 11.068], [5.756, 1.191, 13.667], [4.364, 1.075, 18.636]]}, "run_times": ["melt and quench of 2 cells with the learned potential PET-MAD, 64 runs (164 atoms): 2,582 to 6,351 s each on 4 vCPUs (AMD EPYC, Intel Xeon).", "r²SCAN relaxation, 127 runs (164 atoms): 113 to 1,102 s each on 16 vCPUs (AMD EPYC, Intel Xeon).", "HSE06 single point, 4 runs (164 atoms): 692 to 893 s each on 16 vCPUs (AMD EPYC, Intel Xeon)."]}